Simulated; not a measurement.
{"formula": "LiTlHgF6", "space_group": "P-31c", "property": "effective masses", "method": {"name": "r²SCAN without spin–orbit coupling or phonons, as the bare bands' conductivity masses, averaged over each edge's carriers at 300 K", "program": "The DFT code and BoltzTraP2 26.3.1", "known_error": "In our tests against HSE06 with spin–orbit coupling, r²SCAN's mean masses were 8% off for the electrons of 12 semiconductors and 13% off for the holes of nine, which were mostly too light."}, "notes": ["A carrier's mass is the harmonic mean over directions.", "The distance to the next band is the least at one k-point, among the states within 0.1 eV of the edge.", "Spin–orbit coupling on its heavy atoms can change the masses markedly.", "The remaining notes are on the crystal's structure and ground state.", "The gap of a halide in r²SCAN is typically 25 to 35% too narrow, by our tests.", "With spin–orbit coupling a gap in r²SCAN is usually too narrow, so it needn't be nearer the real one than the gap without."], "structure": {"cell": {"a": 5.463, "c": 9.67}, "sites": [["Li", "2c", "1/3", "2/3", 0.25], ["Tl", "2d", "2/3", "1/3", 0.25], ["Hg", "2b", 0, 0, 0], ["F", "12i", 0.0204, 0.3601, 0.1345]], "relaxed_in": "r²SCAN", "starting_structure": "a calculated one from the Alexandria database"}, "values": {"electron_mass_mₑ": 0.5, "electron_masses_by_direction_mₑ": {"in the ab plane": 0.49, "along c": 0.51}, "electron_density_of_states_mass_mₑ": 0.49, "effective_density_of_conduction_states_at_300_K_per_cm3": 8.6e+18, "conduction_bottom_at": "Γ", "distance_to_the_next_conduction_band_eV": 1.44, "hole_mass_mₑ": 2.4, "hole_masses_by_direction_mₑ": {"in the ab plane": 2.7, "along c": 2.0}, "hole_density_of_states_mass_mₑ": 11, "effective_density_of_valence_states_at_300_K_per_cm3": 8.7e+20, "valence_top_at": "Γ", "distance_to_the_next_valence_band_eV": 0.0}, "ground_state": {"method": "r²SCAN", "program": "dft", "energy_above_hull_meV_per_atom": 48, "magnetic_order": "none"}, "notes_on_the_results": {"notes": ["Two bands meet at the valence top, to within 5 meV."]}, "run_times": {"this_property": ["r²SCAN single point with band energies (18 atoms, 48 k-points, bands at 40 k-points): 30 s on 4 vCPUs (Intel Xeon).", "r²SCAN single point with band energies, 4 runs (18 atoms, 48 k-points): from 15 s (bands at 256 k-points) to 26 s (bands at 265 k-points) on 16 vCPUs, summing to 77 s.", "BoltzTraP2, band interpolation and Boltzmann transport (18 atoms, 5 bands, 525 irreducible k-points): 7 s on 4 vCPUs (AMD EPYC).", "Together these used 23 vCPU-minutes."]}}